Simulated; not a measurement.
{"material": "amorphous Lu₂Zr₂O₇ on SiGe", "family": "amorphous insulators on silicon, germanium and other cubic channels", "design": {"channel": "SiGe", "host": "Lu", "guest": "Zr", "share": 0.5, "nitrogen": 0}, "what": "one cell of amorphous Lu₂Zr₂O₇", "formula": "Lu18Zr18O63", "method": "Quenched from the melt with the learned potential PET-MAD, which also gave the vibrations, and relaxed with its cell in r²SCAN (our DFT code). The gap with vibrations is from one snapshot, so its difference from the gap at rest is noisy. A gap is at Γ. It passes over one filled level for every 20 anions, and up to as many empty ones that are spread over fewer than ten atoms. The optical permittivity is from r²SCAN in VASP.", "check_against_measurements": {"summary": "This method failed its check, against internal photoemission from one group on 12 channels and photoemission from seven groups on silicon. Between channels, a change in the insulator's conduction edge over the channel's valence edge was 0.68 eV off (root mean square), where 0.5 was allowed and predicting no change gives 0.70. A change of insulator was 0.69 eV off for electrons, against 0.64, and 0.87 for holes, against 0.92. Without silica, both were about twice as far off as predicting no change. Against internal photoemission, the conduction edges of insulators other than silica lay 0.5 eV too low on silicon, on average, and 0.5 eV too high on germanium. Barriers for holes were 0.7 eV too high on average, and Al₂O₃'s and HfO₂'s on silicon 0.9 to 2.3 eV too high. Nine of the alloy channels weren't compared, SiGe among them. The channel's gap, which the barrier for electrons subtracts, is unchecked, as are the density, the permittivity and the bonds.", "properties": {}}, "caveats": ["By our own rule, a cell is partly crystallised if its cations' strongest Bragg peak is over half a perfect crystal's. Glassy ones have 0.15 to 0.4 of it, and some lie between.", "The hybrid's gaps of these glasses can miss those of real films by about 2 eV either way. Silica's is 9.9 eV against a measured 8.9 (Afanas'ev and Stesmans, 2000)."], "quench_ps": 15.0, "partly_crystallised": false, "density_g_cm3": 7.005, "optical_permittivity_zz": 3.97, "gap_ev": {"r2scan": 4.226, "hse06": 5.404, "dielectric_dependent_pbe0": 6.178, "dielectric_dependent_pbe0_with_vibrations": 6.026}, "cations": {"Lu": {"anions_around": 6.444, "median_bond_angstrom": 2.234}, "Zr": {"anions_around": 6.056, "median_bond_angstrom": 2.112}}, "largest_force_left_ev_angstrom": 0.048, "structure_from_learned_potential": {"lattice_angstrom": [[11.142, 0.0, 0.0], [0.0, 11.142, 0.0], [0.0, 0.0, 11.142]], "sites_fractional": [["Lu", 0.905, 0.6616, 0.4888], ["O", 0.3946, 0.4492, 0.242], ["O", 0.4008, 0.9767, 0.1188], ["Zr", 0.1173, 0.4114, 0.8782], ["Lu", 0.2824, 0.6646, 0.031], ["Zr", 0.3524, 0.8744, 0.2643], ["Zr", 0.4041, 0.5501, 0.4028], ["Lu", 0.7364, 0.1169, 0.5965], ["O", 0.6485, 0.7603, 0.0968], ["O", 0.2114, 0.8093, 0.1419], ["O", 0.0153, 0.5305, 0.5752], ["Zr", 0.569, 0.9596, 0.4468], ["O", 0.3725, 0.4985, 0.5877], ["O", 0.7606, 0.5353, 0.5137], ["O", 0.5808, 0.872, 0.8994], ["Zr", 0.0347, 0.1919, 0.0838], ["Zr", 0.7553, 0.1684, 0.1816], ["O", 0.2656, 0.4851, 0.9573], ["Lu", 0.2548, 0.3893, 0.1303], ["Zr", 0.0998, 0.7263, 0.2687], ["O", 0.5606, 0.6292, 0.7468], ["O", 0.8343, 0.3161, 0.81], ["O", 0.3652, 0.7208, 0.8578], ["O", 0.5209, 0.6822, 0.4617], ["Zr", 0.9781, 0.7031, 0.7866], ["Lu", 0.0293, 0.1985, 0.3813], ["O", 0.9792, 0.5988, 0.3259], ["O", 0.4783, 0.3625, 0.7787], ["Zr", 0.1824, 0.4415, 0.5644], ["Lu", 0.8307, 0.7287, 0.0628], ["Lu", 0.067, 0.9027, 0.0173], ["O", 0.7436, 0.298, 0.5467], ["O", 0.9266, 0.1189, 0.243], ["O", 0.1981, 0.4975, 0.7349], ["Lu", 0.3191, 0.0811, 0.5565], ["Lu", 0.5874, 0.9462, 0.0808], ["O", 0.8445, 0.7167, 0.665], ["Lu", 0.4699, 0.3185, 0.5928], ["O", 0.4287, 0.2893, 0.0568], ["O", 0.4289, 0.1102, 0.8696], ["Lu", 0.8527, 0.941, 0.3334], ["O", 0.7393, 0.7942, 0.4053], ["O", 0.2231, 0.5333, 0.4166], ["O", 0.7486, 0.6249, 0.9161], ["O", 0.7088, 0.0641, 0.4058], ["Zr", 0.0356, 0.1465, 0.6694], ["Zr", 0.5818, 0.6892, 0.9184], ["O", 0.1876, 0.2557, 0.0006], ["O", 0.5288, 0.4102, 0.4423], ["O", 0.8589, 0.551, 0.1179], ["O", 0.4818, 0.5771, 0.024], ["O", 0.9481, 0.0436, 0.5002], ["Zr", 0.1, 0.9179, 0.5053], ["O", 0.1005, 0.7908, 0.6632], ["O", 0.3705, 0.9215, 0.6734], ["Zr", 0.9828, 0.4629, 0.2118], ["Lu", 0.3854, 0.535, 0.7802], ["O", 0.6543, 0.142, 0.7801], ["O", 0.2141, 0.9619, 0.902], ["O", 0.9854, 0.8181, 0.4109], ["O", 0.4028, 0.6994, 0.2573], ["O", 0.6416, 0.526, 0.2614], ["O", 0.2095, 0.8233, 0.3842], ["O", 0.917, 0.8114, 0.9146], ["O", 0.8792, 0.087, 0.7277], ["O", 0.285, 0.2734, 0.5631], ["Zr", 0.2436, 0.8419, 0.7781], ["O", 0.0195, 0.293, 0.5542], ["Lu", 0.8262, 0.4484, 0.9566], ["Lu", 0.5284, 0.9871, 0.7579], ["O", 0.1352, 0.7319, 0.9039], ["Lu", 0.2992, 0.0954, 0.0094], ["O", 0.1675, 0.0716, 0.4311], ["Lu", 0.6085, 0.7131, 0.2849], ["O", 0.873, 0.3541, 0.317], ["O", 0.6598, 0.1265, 0.0148], ["O", 0.7485, 0.9853, 0.1759], ["Zr", 0.545, 0.4281, 0.1374], ["O", 0.0938, 0.263, 0.7841], ["O", 0.8491, 0.2546, 0.054], ["Zr", 0.535, 0.2515, 0.9089], ["O", 0.5447, 0.8937, 0.2769], ["O", 0.5187, 0.1199, 0.5709], ["O", 0.1578, 0.0177, 0.6605], ["O", 0.9683, 0.8172, 0.1742], ["O", 0.1053, 0.3088, 0.2364], ["O", 0.9591, 0.0714, 0.9628], ["O", 0.141, 0.0548, 0.1228], ["Lu", 0.6538, 0.7051, 0.6], ["O", 0.6442, 0.3819, 0.9898], ["O", 0.637, 0.2899, 0.244], ["Lu", 0.8762, 0.4146, 0.6413], ["O", 0.3919, 0.981, 0.4132], ["O", 0.6353, 0.9065, 0.61], ["Zr", 0.8101, 0.155, 0.8884], ["O", 0.1498, 0.5693, 0.1657], ["O", 0.9655, 0.5207, 0.8235], ["Zr", 0.7047, 0.4014, 0.391], ["O", 0.0161, 0.399, 0.0319]]}, "structure_after_r2scan": {"lattice_angstrom": [[11.388, 0.286, -0.039], [0.286, 10.959, 0.384], [-0.039, 0.384, 11.036]], "sites_fractional": [["Lu", 0.9088, 0.6382, 0.4885], ["O", 0.3913, 0.4584, 0.2413], ["O", 0.3942, 0.9685, 0.1035], ["Zr", 0.1207, 0.419, 0.8801], ["Lu", 0.2863, 0.6622, 0.033], ["Zr", 0.3503, 0.8839, 0.2658], ["Zr", 0.4153, 0.5591, 0.4004], ["Lu", 0.7942, 0.0889, 0.575], ["O", 0.64, 0.758, 0.096], ["O", 0.213, 0.8002, 0.15], ["O", 0.0195, 0.4794, 0.5646], ["Zr", 0.5614, 0.9986, 0.4377], ["O", 0.3781, 0.5105, 0.5859], ["O", 0.763, 0.52, 0.5209], ["O", 0.5803, 0.8843, 0.8916], ["Zr", 0.0286, 0.1949, 0.0912], ["Zr", 0.7506, 0.1495, 0.1878], ["O", 0.2634, 0.4871, 0.9625], ["Lu", 0.2572, 0.3792, 0.1412], ["Zr", 0.1242, 0.7015, 0.2893], ["O", 0.5606, 0.6419, 0.7455], ["O", 0.8363, 0.319, 0.8134], ["O", 0.3627, 0.7343, 0.8568], ["O", 0.5344, 0.6759, 0.4662], ["Zr", 0.9775, 0.7192, 0.792], ["Lu", 0.0064, 0.1896, 0.3919], ["O", 0.99, 0.5859, 0.3277], ["O", 0.4734, 0.3748, 0.7833], ["Zr", 0.198, 0.4562, 0.5699], ["Lu", 0.8257, 0.7413, 0.0659], ["Lu", 0.0695, 0.8962, 0.0281], ["O", 0.7323, 0.2753, 0.5413], ["O", 0.9264, 0.1088, 0.2406], ["O", 0.203, 0.5168, 0.7356], ["Lu", 0.3008, 0.0936, 0.5436], ["Lu", 0.5813, 0.9483, 0.0747], ["O", 0.8571, 0.7189, 0.6578], ["Lu", 0.477, 0.3177, 0.602], ["O", 0.4301, 0.2928, 0.0686], ["O", 0.4265, 0.1207, 0.8681], ["Lu", 0.8694, 0.908, 0.3173], ["O", 0.7638, 0.7641, 0.3968], ["O", 0.2269, 0.5684, 0.4142], ["O", 0.7496, 0.642, 0.9136], ["O", 0.7132, 0.068, 0.3773], ["Zr", 0.0422, 0.12, 0.7553], ["Zr", 0.5806, 0.6989, 0.9161], ["O", 0.1855, 0.2624, 0.0024], ["O", 0.5307, 0.408, 0.4445], ["O", 0.8531, 0.5519, 0.1202], ["O", 0.4786, 0.5842, 0.0199], ["O", 0.9347, 0.0034, 0.4738], ["Zr", 0.0982, 0.9111, 0.5021], ["O", 0.1072, 0.7897, 0.668], ["O", 0.3662, 0.9423, 0.6773], ["Zr", 0.985, 0.4613, 0.2117], ["Lu", 0.3885, 0.5511, 0.7763], ["O", 0.6448, 0.1608, 0.7847], ["O", 0.1837, 0.9954, 0.8789], ["O", 0.0078, 0.788, 0.4165], ["O", 0.4123, 0.7085, 0.264], ["O", 0.6281, 0.5293, 0.2622], ["O", 0.2199, 0.8286, 0.3889], ["O", 0.9183, 0.8267, 0.919], ["O", 0.87, 0.0586, 0.752], ["O", 0.288, 0.2901, 0.5588], ["Zr", 0.238, 0.8583, 0.7752], ["O", 0.9612, 0.205, 0.5859], ["Lu", 0.8228, 0.4549, 0.9569], ["Lu", 0.5281, 0.0091, 0.7438], ["O", 0.1402, 0.7518, 0.9116], ["Lu", 0.2876, 0.0955, 0.995], ["O", 0.1554, 0.0715, 0.4235], ["Lu", 0.6151, 0.7198, 0.2912], ["O", 0.8794, 0.3554, 0.3337], ["O", 0.6508, 0.1291, 0.0241], ["O", 0.7596, 0.9605, 0.157], ["Zr", 0.5413, 0.432, 0.1387], ["O", 0.0992, 0.2872, 0.7633], ["O", 0.8414, 0.242, 0.0554], ["Zr", 0.5294, 0.2576, 0.9189], ["O", 0.5451, 0.9072, 0.2804], ["O", 0.4977, 0.1271, 0.5606], ["O", 0.146, 0.0172, 0.6514], ["O", 0.973, 0.8058, 0.1779], ["O", 0.1003, 0.2969, 0.2414], ["O", 0.9801, 0.1012, 0.9385], ["O", 0.1411, 0.0489, 0.1196], ["Lu", 0.6646, 0.7067, 0.598], ["O", 0.6398, 0.3886, 0.9875], ["O", 0.6469, 0.2917, 0.2442], ["Lu", 0.8752, 0.373, 0.63], ["O", 0.3855, 0.0082, 0.3959], ["O", 0.6376, 0.9164, 0.5921], ["Zr", 0.796, 0.1567, 0.8895], ["O", 0.1509, 0.5548, 0.1663], ["O", 0.9751, 0.5406, 0.8412], ["Zr", 0.7042, 0.3959, 0.391], ["O", 0.005, 0.3911, 0.0309]]}, "run_times": ["r²SCAN and HSE06 on the channel's crystal in our DFT code (8 atoms): 40 s on 16 vCPUs (AMD EPYC).", "melt, quench and vibrations of the glass with PET-MAD, 6 runs (99 atoms): 1,345 to 3,132 s each on 4 vCPUs (AMD EPYC, Intel Xeon).", "r²SCAN relaxation of the glass in our DFT code, 6 runs (99 atoms): 239 to 642 s each on 16 vCPUs (AMD EPYC, Intel Xeon).", "levels of the glass in our DFT code, once with HSE06 and twice with dielectric-dependent PBE0, 6 runs (99 atoms): 578 to 1,385 s each on 16 vCPUs (AMD EPYC, Intel Xeon).", "melt and quench of the insulator on the channel with PET-MAD, 10 runs (214 atoms): 534 to 3,500 s each on 16 vCPUs (AMD EPYC, Intel Xeon).", "r²SCAN relaxation of the stack in our DFT code, 10 runs (214 atoms): 183 to 597 s each on 16 vCPUs (AMD EPYC, Intel Xeon)."]}